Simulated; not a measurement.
{"formula": "Mg3Pd2Au2", "space_group": "C2/m", "property": "electric field gradients and quadrupole couplings", "method": {"name": "r²SCAN", "program": "our DFT code", "known_error": "These runs use's own PAW data, which differ from the ground state's."}, "notes": ["The gradients are for atoms at rest. Vzz is the tensor's principal value of largest size. A coupling is the size of eQVzz/h, for the isotope's tabulated quadrupole moment Q (Stone, IAEA, INDC(NDS)-0833, 2021). A site's number counts its element's sites in the structure's order.", "Spin–orbit coupling is left out, which can move the gradients at and beside Au. In our tests it moved some heavy elements' by next to nothing, and Bi's in Bi₂Se₃ by over half."], "caution": "Some of these results are doubtful; see the notes after them.", "structure": {"cell": {"a": 8.644, "b": 4.133, "c": 6.635, "beta": 102.33}, "sites": [["Mg", "2a", 0, 0, 0], ["Mg", "4i", 0.4141, 0, 0.2951], ["Pd", "4i", 0.1343, 0, 0.416], ["Au", "4i", 0.2927, 0, 0.8541]], "relaxed_in": "r²SCAN", "starting_structure": "a calculated one from the Alexandria database"}, "values": {"sites": {"Mg1": {"Vzz_1e21_V_per_m2": -0.99, "asymmetry": 0.35, "isotope": "25Mg", "quadrupole_coupling_size_MHz": 4.78, "highest_NQR_line_MHz": 1.4}, "Mg2": {"Vzz_1e21_V_per_m2": 0.63, "asymmetry": 0.07, "isotope": "25Mg", "quadrupole_coupling_size_MHz": 3.05, "highest_NQR_line_MHz": 0.915}, "Pd": {"Vzz_1e21_V_per_m2": -2.03, "asymmetry": 0.84, "isotope": "105Pd", "quadrupole_coupling_size_MHz": 32.4, "highest_NQR_line_MHz": 8.8}, "Au": {"Vzz_1e21_V_per_m2": 12.7, "asymmetry": 0.5, "Vzz_axis": "at 49° to its shortest bond (to Mg)", "isotope": "197Au", "quadrupole_coupling_size_MHz": 169, "highest_NQR_line_MHz": 87.7}}}, "ground_state": {"method": "r²SCAN", "program": "our DFT code", "energy_above_hull_meV_per_atom": 64, "magnetic_order": "none"}, "notes_on_the_results": {"notes": ["By Löwdin's projections in our DFT code, Au's d orbitals hold 9.81 electrons, and dxy + dx²−y² − (dxz + dyz)/2 − dz² is −0.01, with z along the axis of Vzz. These counts move charge from anions to cations, so they compare only between sites with like neighbours, and to about 0.03 electron. A positive imbalance makes Vzz more positive, but uneven p orbitals, which aren't counted, often outweigh it.", "The gradient at Pd is what is left of large parts that cancel. In our repeats of gradients over 0.3 × 10²¹ V/m² that passed our other checks, our DFT code's and VASP's sizes differed by over a quarter at 3 of 36 sites of Pd.", "The gradient at Au is less sure than the known error says. Those of linear gold(I) were 11 to 38% too small, and those of square-planar gold(III) up to 1.9 mm/s off, most of all where the measured one is near zero.", "At Mg1, Mg2 and Pd, a coarser mesh of k-points may change the gradient by up to a quarter, or by 0.04 × 10²¹ V/m² where it is small.", "Where the asymmetry is near 1, Vzz's sign and axis say little."]}, "run_times": {"this_property": ["Our DFT code, r²SCAN single point with electric field gradients (7 atoms, 3,520 k-points): 64 s on 16 vCPUs (Intel Xeon).", "Our DFT code, r²SCAN single point with electric field gradients on a coarser k-mesh as a check (7 atoms, 1,600 k-points): 66 s on 4 vCPUs (Intel Xeon).", "Our DFT code, r²SCAN single point (7 atoms, 784 k-points): 11 s on 16 vCPUs (AMD EPYC).", "Together these used 24 vCPU-minutes."]}}